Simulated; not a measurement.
{"material": "Hf₂Pd on Ge(111)", "family": "metallic compounds on silicon and germanium", "design": {"semiconductor": "Ge", "face": "(111)", "contact": "Hf2Pd"}, "name": "Hf₂Pd on Ge(111)", "semiconductor": "Ge", "semiconductor_face": "(111)", "contact": "Hf2Pd", "contact_structure": "relaxed from COD 1522586", "contact_space_group": "I4/mmm", "spin": "none, so any magnetic order is left out", "terminating_element": null, "segregated_element": null, "method": "Periodic cells of alternating semiconductor and contact, each with two interfaces and its own orientation of the contact, which takes the strain. The learned potential PET-MAD chose each cell's endings and arrangement. Our DFT code then relaxed all but the semiconductor's middle in r²SCAN (PAW, 480 eV). A barrier joins r²SCAN's Fermi level to the bulk's HSE06 band edges through the electrostatic potential in that middle, with spin–orbit coupling in the valence edge. It and the interface energy are means of the cell's two interfaces. The interface energy is against the bulk semiconductor and the strained contact, whose strain energy is the learned potential's, at the chemical potentials given, which are in the middle of any range that is left free, and against the pure element for any added atoms. That with no reservoir has each cell at the potentials that favour it least, of those that the two crystals allow. A relaxation has settled once its forces are under 0.12 eV/Å and the next step promises under 0.03 eV, or once they are under 0.35 eV/Å and two steps have gained under 0.03 eV.", "check_against_measurements": {"summary": "This method failed its comparison with measurements on such contacts. Against published barriers of 12 compound contacts on Si and Ge, half of them sputtered nitrides and most with one reading, it was 0.30 eV off (root mean square). The difference between two contacts was 0.36 eV off, which is worse than the 0.26 eV of predicting none, and had the right sign in only 7 of 18 pairs that differ by 0.2 eV or more. Three of the nitrides, including the worst miss, had an amorphous layer at the interface, which the calculation lacks, but it fails without them too. SiGe and interface energies are unchecked. So these values are this method's, and aren't known to be a real contact's.", "properties": {}}, "known_limit": "In the comparison with measurements, six of the seven contacts on Ge whose electron barriers were calculated under 0.35 eV measure 0.49 to 0.60 eV. So a low calculated electron barrier on Ge, or a high one for holes, is probably not a real contact's.", "notes": ["every interface is clean and at 0 K; the search lets the outer 3 to 4 Å of each crystal mix, which for a reactive metal can take up most or all of the contact, as that may be only 11 Å thick", "the search is short and can miss the lowest arrangement, and the barriers have no image lowering or band bending", "the k-mesh is shifted to leave out the zone's centre, so states at a band's very edge aren't sampled; a negative barrier means that the Fermi level lies in the band, and its size is rough", "VASP supplied the band edges' small steps from the k-mesh to the true extrema, and the spin–orbit shift"], "caution": "Some of these results are doubtful; see the notes after them.", "electron_barrier_eV": 0.34, "hole_barrier_eV": 0.31, "hse06_band_gap_eV": 0.65, "interface_energy_J_per_m2": 0.13, "interface_energy_with_no_reservoir_J_per_m2": 0.27, "values_are": "means over the cells", "cells_without_a_result": 0, "barrier_standard_error_eV": 0.14, "barrier_standard_error_is": "from the 0.14 eV by which such a contact's cells usually scatter", "chemical_potentials_against_the_elements_eV": {"Ge": 0.0, "Hf": -0.39, "Pd": -0.78}, "cells": [{"contact_face": "(001)", "contact_strains_percent": [6.3, 2.3], "area_angstrom2": 69.7, "formula": "Ge74Hf35Pd19", "electron_barrier_eV": 0.34, "hole_barrier_eV": 0.31, "interface_energy_J_per_m2": 0.13, "rough_electron_barriers_at_the_semiconductors_upper_and_lower_faces_from_the_field_in_its_middle_eV": [0.29, 0.4], "depth_of_the_deepest_atom_whose_bonding_differs_from_the_bulks_angstrom": 4.1, "k_mesh": [4, 4, 1], "largest_force_eV_per_angstrom": 0.111, "relaxation_settled": true, "thickest_mixed_layer_angstrom": 5.0, "contact_atoms": 54, "contact_atoms_over_3.6_angstrom_from_the_semiconductors": 19, "structure_from_the_learned_potential": {"lattice_angstrom": [[0.0, 6.951, 0.0], [-10.033, -3.476, 0.0], [0.466, 1.433, 38.231]], "species": ["Hf", "Hf", "Hf", "Hf", "Hf", "Hf", "Ge", "Pd", "Pd", "Pd", "Pd", "Pd", "Ge", "Ge", "Hf", "Hf", "Ge", "Hf", "Pd", "Ge", "Hf", "Hf", "Ge", "Ge", "Ge", "Ge", "Ge", "Ge", "Ge", "Ge", "Ge", "Ge", "Ge", "Ge", "Ge", "Ge", "Ge", "Ge", "Ge", "Ge", "Ge", "Ge", "Ge", "Ge", "Ge", "Ge", "Ge", "Ge", "Ge", "Ge", "Ge", "Ge", "Ge", "Ge", "Ge", "Ge", "Ge", "Ge", "Ge", "Ge", "Ge", "Ge", "Ge", "Ge", "Ge", "Ge", "Ge", "Ge", "Ge", "Ge", "Ge", "Ge", "Ge", "Ge", "Ge", "Ge", "Ge", "Ge", "Ge", "Ge", "Ge", "Ge", "Hf", "Hf", "Ge", "Ge", "Ge", "Ge", "Hf", "Ge", "Hf", "Ge", "Pd", "Hf", "Hf", "Ge", "Pd", "Ge", "Pd", "Pd", "Pd", "Pd", "Pd", "Ge", "Hf", "Hf", "Hf", "Hf", "Hf", "Hf", "Hf", "Hf", "Hf", "Hf", "Hf", "Hf", "Pd", "Pd", "Pd", "Pd", "Pd", "Pd", "Hf", "Hf", "Hf", "Hf", "Hf", "Hf"], "cartesian_positions_angstrom": [[-0.695, 0.71, -15.073], [-7.586, 0.692, -14.859], [-7.451, 4.153, -14.812], [-0.733, 4.122, -14.807], [-4.331, 0.723, -14.431], [-4.215, 4.142, -14.311], [-2.217, 6.07, -13.556], [-9.155, -1.249, -13.537], [-9.174, 2.651, -13.442], [-2.052, 2.112, -13.35], [-6.418, 2.207, -12.969], [-6.447, -0.808, -12.891], [-4.083, 2.419, -12.023], [-4.167, -0.987, -11.942], [-8.521, 0.665, -11.636], [-2.037, 4.234, -11.471], [-0.299, 2.24, -11.298], [-8.071, -2.77, -11.253], [-5.482, 4.129, -11.013], [-0.206, 6.061, -10.903], [-2.406, 0.685, -10.718], [-5.694, 0.904, -10.517], [-8.012, 0.023, -8.907], [-2.042, 3.544, -8.79], [-6.033, 3.528, -8.722], [-3.987, -0.01, -8.536], [-10.027, 3.462, -8.548], [-8.009, -2.242, -7.839], [-10.01, 1.1, -7.803], [-4.017, 4.608, -7.767], [-1.998, 1.271, -7.778], [-6.06, 1.204, -7.758], [-8.027, -2.317, -5.325], [-4.013, 4.634, -5.325], [-6.02, 1.158, -5.325], [0.0, 4.634, -5.325], [-2.007, 1.158, -5.325], [-6.02, -1.158, -4.506], [-2.007, 5.793, -4.506], [-4.013, 2.317, -4.506], [-8.027, 2.317, -4.506], [0.0, 2.317, -4.506], [-6.02, -1.158, -2.048], [-2.007, 5.793, -2.048], [-4.013, 2.317, -2.048], [-8.027, 2.317, -2.048], [0.0, 2.317, -2.048], [-4.013, 0.0, -1.229], [0.0, 6.951, -1.229], [-2.007, 3.476, -1.229], [-6.02, 3.476, -1.229], [-8.027, 0.0, -1.229], [-4.013, 0.0, 1.229], [0.0, 6.951, 1.229], [-2.007, 3.476, 1.229], [-6.02, 3.476, 1.229], [-8.027, 0.0, 1.229], [-2.007, 1.158, 2.048], [-8.027, -2.317, 2.048], [0.0, 4.634, 2.048], [-4.013, 4.634, 2.048], [-6.02, 1.158, 2.048], [-2.007, 1.158, 4.506], [-8.027, -2.317, 4.506], [0.0, 4.634, 4.506], [-4.013, 4.634, 4.506], [-6.02, 1.158, 4.506], [0.0, 2.317, 5.325], [-6.02, -1.158, 5.325], [-8.027, 2.317, 5.325], [-2.007, 5.793, 5.325], [-4.013, 2.317, 5.325], [-7.97, 2.344, 7.748], [-0.08, 2.382, 7.77], [-2.127, 5.816, 7.806], [-4.026, 2.311, 7.822], [-6.016, -1.179, 7.797], [-8.055, 0.008, 8.514], [-9.966, -3.433, 8.542], [-6.011, 3.471, 8.703], [-2.067, 3.476, 8.824], [-4.124, 0.067, 8.899], [-1.427, 5.696, 10.534], [-0.308, 2.517, 10.844], [-2.643, 1.087, 10.978], [-7.762, -0.052, 10.91], [-9.146, 3.498, 11.044], [-6.168, 2.958, 11.19], [-5.234, 0.39, 11.644], [-4.863, 4.775, 12.601], [-7.598, -2.036, 12.743], [-1.228, 4.275, 12.794], [-2.876, -0.708, 12.845], [-8.541, 1.577, 12.908], [-3.305, 2.512, 13.111], [-0.464, 0.079, 13.373], [0.077, 2.475, 13.75], [-5.966, 1.987, 13.771], [-5.242, -0.167, 14.659], [-5.249, 3.996, 14.987], [-8.586, 3.888, 15.146], [-2.149, 0.58, 15.167], [-2.099, 3.822, 15.217], [-8.598, 0.304, 15.354], [-6.94, 2.132, 16.424], [-0.365, 5.639, 16.393], [-3.763, 2.121, 16.517], [-3.646, 5.637, 16.514], [-6.915, -1.428, 16.535], [-0.385, 2.067, 16.541], [-1.996, 3.876, 18.409], [-5.309, 3.847, 18.428], [-8.687, 3.806, 18.36], [-2.009, 0.395, 18.431], [-5.368, 0.382, 18.449], [-8.693, 0.384, 18.273], [-0.476, 5.595, 20.034], [-3.63, 5.632, 19.935], [-6.911, -1.403, 19.983], [-0.426, 2.135, 19.994], [-3.688, 2.099, 20.009], [-6.928, 2.158, 20.004], [-2.13, 3.886, 21.684], [-5.27, 3.876, 21.667], [-8.683, 3.83, 21.451], [-2.141, 0.349, 21.736], [-5.276, 0.362, 21.673], [-8.634, 0.402, 21.406]]}, "structure_relaxed_in_r2scan": {"lattice_angstrom": [[0.0, 6.951, 0.0], [-10.033, -3.476, 0.0], [0.447, 1.431, 38.333]], "species": ["Hf", "Hf", "Hf", "Hf", "Hf", "Hf", "Ge", "Pd", "Pd", "Pd", "Pd", "Pd", "Ge", "Ge", "Hf", "Hf", "Ge", "Hf", "Pd", "Ge", "Hf", "Hf", "Ge", "Ge", "Ge", "Ge", "Ge", "Ge", "Ge", "Ge", "Ge", "Ge", "Ge", "Ge", "Ge", "Ge", "Ge", "Ge", "Ge", "Ge", "Ge", "Ge", "Ge", "Ge", "Ge", "Ge", "Ge", "Ge", "Ge", "Ge", "Ge", "Ge", "Ge", "Ge", "Ge", "Ge", "Ge", "Ge", "Ge", "Ge", "Ge", "Ge", "Ge", "Ge", "Ge", "Ge", "Ge", "Ge", "Ge", "Ge", "Ge", "Ge", "Ge", "Ge", "Ge", "Ge", "Ge", "Ge", "Ge", "Ge", "Ge", "Ge", "Hf", "Hf", "Ge", "Ge", "Ge", "Ge", "Hf", "Ge", "Hf", "Ge", "Pd", "Hf", "Hf", "Ge", "Pd", "Ge", "Pd", "Pd", "Pd", "Pd", "Pd", "Ge", "Hf", "Hf", "Hf", "Hf", "Hf", "Hf", "Hf", "Hf", "Hf", "Hf", "Hf", "Hf", "Pd", "Pd", "Pd", "Pd", "Pd", "Pd", "Hf", "Hf", "Hf", "Hf", "Hf", "Hf"], "cartesian_positions_angstrom": [[-0.72, 0.67, -15.131], [-7.579, 0.682, -14.868], [-7.458, 4.161, -14.823], [-0.746, 4.124, -14.794], [-4.35, 0.715, -14.492], [-4.264, 4.123, -14.335], [-2.279, 6.067, -13.568], [-9.219, -1.26, -13.56], [-9.156, 2.654, -13.446], [-2.051, 2.038, -13.396], [-6.401, 2.208, -13.023], [-6.476, -0.822, -12.88], [-4.064, 2.418, -12.03], [-4.165, -1.015, -11.896], [-8.554, 0.641, -11.659], [-2.018, 4.185, -11.531], [-0.284, 2.195, -11.269], [-8.056, -2.806, -11.099], [-5.5, 4.096, -11.048], [-0.221, 6.044, -10.891], [-2.437, 0.676, -10.723], [-5.707, 0.904, -10.564], [-8.005, 0.071, -8.905], [-2.034, 3.584, -8.813], [-5.998, 3.55, -8.724], [-4.012, 0.035, -8.525], [-10.036, 3.479, -8.542], [-7.996, -2.225, -7.85], [-10.017, 1.107, -7.79], [-4.003, 4.637, -7.758], [-2.01, 1.297, -7.778], [-6.046, 1.228, -7.751], [-8.027, -2.317, -5.325], [-4.013, 4.634, -5.325], [-6.02, 1.158, -5.325], [0.0, 4.634, -5.325], [-2.007, 1.158, -5.325], [-6.02, -1.158, -4.506], [-2.007, 5.793, -4.506], [-4.013, 2.317, -4.506], [-8.027, 2.317, -4.506], [0.0, 2.317, -4.506], [-6.02, -1.158, -2.048], [-2.007, 5.793, -2.048], [-4.013, 2.317, -2.048], [-8.027, 2.317, -2.048], [0.0, 2.317, -2.048], [-4.013, 0.0, -1.229], [0.0, 6.951, -1.229], [-2.007, 3.476, -1.229], [-6.02, 3.476, -1.229], [-8.027, 0.0, -1.229], [-4.013, 0.0, 1.229], [0.0, 6.951, 1.229], [-2.007, 3.476, 1.229], [-6.02, 3.476, 1.229], [-8.027, 0.0, 1.229], [-2.007, 1.158, 2.048], [-8.027, -2.317, 2.048], [0.0, 4.634, 2.048], [-4.013, 4.634, 2.048], [-6.02, 1.158, 2.048], [-2.007, 1.158, 4.506], [-8.027, -2.317, 4.506], [0.0, 4.634, 4.506], [-4.013, 4.634, 4.506], [-6.02, 1.158, 4.506], [0.0, 2.317, 5.325], [-6.02, -1.158, 5.325], [-8.027, 2.317, 5.325], [-2.007, 5.793, 5.325], [-4.013, 2.317, 5.325], [-7.974, 2.352, 7.758], [-0.059, 2.4, 7.754], [-2.173, 5.816, 7.801], [-4.023, 2.312, 7.812], [-6.006, -1.185, 7.768], [-8.02, 0.01, 8.492], [-10.014, -3.431, 8.498], [-6.002, 3.486, 8.711], [-2.043, 3.444, 8.803], [-4.16, 0.066, 8.922], [-1.486, 5.638, 10.504], [-0.346, 2.483, 10.855], [-2.613, 1.046, 11.054], [-7.752, -0.045, 10.88], [-9.161, 3.415, 10.911], [-5.965, 3.002, 11.216], [-5.249, 0.408, 11.662], [-4.916, 4.882, 12.73], [-7.64, -2.13, 12.614], [-1.28, 4.206, 12.752], [-2.851, -0.731, 12.922], [-8.594, 1.56, 12.889], [-3.385, 2.537, 13.049], [-0.469, 0.265, 13.108], [0.194, 2.548, 13.816], [-6.02, 1.923, 13.824], [-5.122, -0.118, 14.865], [-5.283, 3.987, 15.025], [-8.614, 3.864, 15.116], [-2.047, 0.52, 15.199], [-2.002, 3.812, 15.206], [-8.659, 0.417, 15.478], [-6.916, 2.154, 16.486], [-0.377, 5.71, 16.524], [-3.719, 2.077, 16.516], [-3.608, 5.572, 16.563], [-6.944, -1.441, 16.537], [-0.366, 2.055, 16.608], [-1.998, 3.832, 18.47], [-5.303, 3.816, 18.448], [-8.659, 3.832, 18.438], [-2.004, 0.396, 18.509], [-5.337, 0.349, 18.459], [-8.683, 0.393, 18.326], [-0.479, 5.55, 20.08], [-3.648, 5.579, 19.989], [-6.974, -1.383, 20.039], [-0.355, 2.154, 20.02], [-3.695, 2.076, 20.093], [-6.92, 2.128, 20.033], [-2.16, 3.894, 21.761], [-5.314, 3.888, 21.725], [-8.692, 3.796, 21.532], [-2.175, 0.308, 21.809], [-5.314, 0.34, 21.724], [-8.656, 0.404, 21.512]]}}], "notes_on_the_results": {"notes": ["in its cell the two crystals have mixed, so the interface isn't abrupt: the barrier there is that of the mixed layer found, and not of the contact's own crystal and face, and the interface energy includes the heat of that reaction, as far as this thin cell and short search let it go", "the search could add or remove atoms at the chemical potentials given, as if from a reservoir, and the interface energy includes what that gained; had the two crystals been their only source, with pure elements left over, the same cells would give 0.27 J/m², or less if those elements reacted in turn"]}, "run_times": ["structure search with the learned potential PET-MAD, 2 runs (128 to 147 atoms): 620 to 1,286 s each on 16 vCPUs (AMD EPYC).", "r²SCAN relaxation in our DFT code (128 atoms): 251 s on 16 vCPUs (AMD EPYC).", "r²SCAN single point in our DFT code (128 atoms): 4,775 s on 16 vCPUs (Intel Xeon)."]}